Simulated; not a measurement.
{"property": "core-level binding energies and their shifts (XPS)", "surface": "Si₀.₅Ge₀.₅(100)-(2×1), with one H on each dimer atom", "species": "GaCl3 (gallium trichloride), after a reaction on the surface. Its Ga is bonded to 1 Ge of the surface; 1 of its Cl is bonded to 1 Si of the surface. It has gone into one of the slab's bonds. Within the slab 1 Ge–Si bond opened.", "structure_from": "r²SCAN+rVV10 in our DFT code relaxed it, after a search with a learned potential. That search was for the whole adsorbate and met this product on the way, so other products may lie lower, and the barrier to it wasn't calculated. In that functional it lies at -0.92 eV from the clean slab and the free adsorbate.", "series": ["Core levels of the products of the adsorption of compounds of Ga on Si₀.₅Ge₀.₅(100)-(2×1), with one H on each dimer atom, changing the ligands", "Core levels of the products of the adsorption of the compounds MCl3 on Si₀.₅Ge₀.₅(100)-(2×1), with one H on each dimer atom, changing the central atom M"], "slab": "The slab was cut from the bulk crystal, with 7 atomic layers and an H-capped back. The lowest 2 layers and their H are held. Here its cell has 28 Si, 28 Ge, 24 H, Ga and 3 Cl in all, on 1.22 nm², which makes 0.82 of the added species per nm². The alloy is one random arrangement, with each layer half Ge and every dimer Si–Ge, whereas Ge gathers at a real face.", "definition": "A binding energy is the energy that takes one electron out of that atom's core shell, with the other electrons relaxed and the nuclei held, as in the main line of an X-ray photoelectron spectrum (XPS). It counts from the clean face's vacuum level, with the substrate's own lines held where they are on the clean face, as spectra are aligned in practice. A measured spectrum counts from the sample's Fermi level, and so lies several eV lower, so it's the distances between the lines here, the substrate's included, that compare with one. A shift is this line less the other, so that a positive one is a higher binding energy. Its initial-state part is the change in the depth of the shell's Kohn–Sham level without a hole, and its final-state part is the rest, which is negative where the hole is better screened. Satellites, multiplets and vibrations are left out.", "method": "Plane-wave PAW DFT in VASP 6.6.1, in r²SCAN, HSE06 and PBEsol, all on that one structure, with a cutoff of 450 eV, real-space projectors, Gaussian smearing of 0.05 eV, a shifted 2×2 mesh, and the Coulomb kernel cut off across the vacuum. The PAW files are Si_GW, Ge_d, H, Ga_d and Cl_GW. Each energy is the difference of two self-consistent total energies, with and without the hole (ΔSCF). The hole is spherical and has no spin, and the rest of the core is frozen. The runs have no spin. The electron leaves the slab. Our own classical correction turns the thin slab, with a hole in every cell, into a thick solid with one hole. It treats the hole as a charge in a layered dielectric (after Komsa and Pasquarello, Phys. Rev. Lett. 110, 095505, 2013), whose permittivity is the slab's own answer to a field in r²SCAN. With a hole the bands' fillings are held, with few or no empty bands, so VASP's warnings of too few bands and of their order are expected. The energy is minimised until a step gains under 3 meV, or for at most 16 steps (twice, if those still gain over 30), in PBEsol from the ground state's orbitals, and then in each other functional from the last one's. That aims at the state which grows out of the ground state, though where the hole pulls an empty level down, electrons can drift into it. Ge's 3d shell is in the valence, so a hole in its 3p shell stands in for one in 3d. HSE06 took one point of that mesh, plus r²SCAN's change from there to the whole mesh. Charges are Bader's, from critic2, and count the hole's own. They're only a rough guide to a shift, since a hole makes its atom's basin swell, and the border between two atoms of one element moves easily. So a species' gain of Bader electrons overstates what the hole draws from the slab, most of all where its atom is bonded to the surface. A bond here is a distance within about 0.4 Å of the sum of two covalent radii.", "scale": "The calculation gives only differences, so each functional is made to match one measured line of each element, which no shift depends on: Ga 2p3/2 at 1116.4 eV from the Fermi level in gallium (as given by the X-Ray Data Booklet), with HSE06 made to match r²SCAN on GaMe3 gas instead; Cl 2p3/2 at 207.39 eV in HCl gas (as given by Beach, 1985); Si 2p3/2 at 107.1 eV in SiH4 gas (our estimate from the 107.3 eV that Ozaki et al., 2016 give for Si 2p, which we take for the doublet's centre); Ge 3d5/2 at 36.85 eV in GeH4 gas (our estimate from the unresolved doublet's 36.9 eV in Perry and Jolly, 1973, on a later calibration). ", "known_errors": "Our lab check was on bare and ended faces of Si, Ge, diamond and SiC, small organic molecules on Si and Ge, and bare III–V faces. r²SCAN missed 31 measured shifts between two lines of one element in one sample by 0.12 eV on average, or 25% of their mean size (HSE06 by 0.12 eV and PBEsol by 0.14 eV), and by 0.6 at most, and had the right sign in 24 of the 25 of 0.2 eV or more. It missed 6 distances between lines of unlike elements by 0.17 eV on average, or 0.06% (HSE06 by 0.16 eV and PBEsol by 0.24 eV), and by 0.3 at most. In a change of those from one species or surface to another it missed by 0.23 eV, or 25% of the changes' mean size. That met our own marks. It had no case like this one, with such a species on this sort of substrate, so these values' errors may be larger. The scale of Ga is set in a metallic crystal, and carries over to other materials less well. On such scales r²SCAN's binding energies of gases were off from measurements by -0.1 to +0.1 eV for Sn, -1.2 to -0.3 eV for Ti, -1.1 to -0.3 eV for Cr, +0.3 to +0.4 eV for Fe and +0.2 to +0.9 eV for Co (at most 0.3%), and no other element was tested. A distance between such a line and another element's has that error too, and shifts between like compounds should be surer. On the molecules by which we chose the PAW files, r²SCAN's shifts differed on average from those of all-electron PySCF, whose whole core relaxes, by 0.04 eV for Ga (2%; 4 molecules; 0.29 eV in the final-state part alone), 0.09 eV for Cl (3%; 7 molecules; 0.03 eV in the final-state part alone), 0.18 eV for Si (7%; 6 molecules; 0.11 eV in the final-state part alone) and 0.04 eV for Ge (1%; 5 molecules; 0.10 eV in the final-state part alone). In tests on a few insulators and semiconductors, a line moved by 0.03 eV on average and 0.16 at most with the holes twice as far apart, at the same coverage (21 holes, in PBEsol); by 0.03 eV on average and 0.10 at most with a thicker slab (9 holes, in PBEsol); by 0.01 eV on average and 0.08 at most with a finer k-mesh (15 holes, in PBEsol); by 0.03 eV on average and 0.13 at most with a cutoff of 600 eV and exact projectors (9 holes, in r²SCAN). Between our thin slabs of one compound, the distance of the substrate's own lines from each other varies by up to about 0.4 eV (0.7 in SrTiO₃). No shift of a surface species from a free molecule was checked against measurements, and such a one also has the error of the face's vacuum level. The lines are for this coverage, and include the field of the species in the other cells. In three PBEsol tests outside metals, a quarter of the coverage moved a line by 0.14 to 0.37 eV, or 14 to 27% of the species' change to the vacuum level. A line also depends on its structure: bonds 0.02 Å shorter moved one molecule's Hf 4f by 0.22 eV.", "substrate": {"about": "Its own lines are of a hole on one atom near the clean slab's middle, which is only 4 Å under its outermost atoms, moved by their initial-state shifts to the mean of that element's atoms there.", "binding_energy_eV": {"Si 2p3/2": {"r²SCAN": 103.95, "HSE06": 104.0, "PBEsol": 104.08}, "Ge 3d5/2": {"r²SCAN": 33.63, "HSE06": 33.68, "PBEsol": 33.69}}, "standard_deviation_of_those_atoms'_levels_in_r²SCAN_eV": {"Si": 0.18, "Ge": 0.12}, "electronic_permittivity_in_the_slab's_middle_in_r²SCAN": 12.3, "change_of_the_vacuum_level_from_the_clean_face's_in_r²SCAN_eV": 0.91}, "lines": [{"line": "Ga 2p3/2", "atom": "Ga1", "which_is": "Ga in Cl3Ga, bonded to 3 Cl, and to Ge of the surface", "atoms_like_it_with_itself": 1, "bond_lengths_ang": {"Cl": [2.15, 2.16, 2.57], "surface Ge": [2.4]}, "height_over_the_clean_face's_outermost_heavy_atom_ang": 2.3, "binding_energy_eV": {"r²SCAN": 1122.45, "HSE06": 1122.52, "PBEsol": 1122.22}, "in_r²SCAN": {"bader_charge_without_and_with_the_hole_e": [1.17, 1.28], "species'_gain_of_bader_electrons_with_the_hole": 0.55, "correction_for_the_hole's_images_already_included_eV": 2.74}}, {"line": "Cl 2p3/2", "atom": "Cl2", "which_is": "Cl in Cl3Ga, bonded to Ga, and to Si of the surface", "atoms_like_it_with_itself": 1, "bond_lengths_ang": {"Ga": [2.57], "surface Si": [2.13]}, "height_over_the_clean_face's_outermost_heavy_atom_ang": 1.9, "binding_energy_eV": {"r²SCAN": 204.43, "HSE06": 204.41, "PBEsol": 204.34}, "in_r²SCAN": {"bader_charge_without_and_with_the_hole_e": [-0.72, -0.04], "species'_gain_of_bader_electrons_with_the_hole": 0.3, "correction_for_the_hole's_images_already_included_eV": 2.62}}, {"line": "Cl 2p3/2", "atom": "Cl3", "which_is": "Cl in Cl3Ga, bonded to Ga", "atoms_like_it_with_itself": 2, "bond_lengths_ang": {"Ga": [2.15]}, "height_over_the_clean_face's_outermost_heavy_atom_ang": 3.6, "binding_energy_eV": {"r²SCAN": 203.15, "HSE06": 203.13, "PBEsol": 203.15}, "in_r²SCAN": {"bader_charge_without_and_with_the_hole_e": [-0.58, 0.1], "species'_gain_of_bader_electrons_with_the_hole": 0.35, "correction_for_the_hole's_images_already_included_eV": 2.97}}, {"line": "Si 2p3/2", "atom": "Si4", "which_is": "surface Si bonded to H, Si and Ge, and to Cl of the species", "atoms_like_it_with_itself": 1, "bond_lengths_ang": {"H": [1.49], "Si": [2.35], "Ge": [2.39], "species Cl": [2.13]}, "height_over_the_clean_face's_outermost_heavy_atom_ang": -0.1, "binding_energy_eV": {"r²SCAN": 105.2, "HSE06": 105.28, "PBEsol": 105.16}, "shifts": [{"from": "the substrate's own line", "eV": {"r²SCAN": 1.24, "HSE06": 1.27, "PBEsol": 1.08}, "initial-state_part_in_r²SCAN_eV": 0.81, "final-state_part_in_r²SCAN_eV": 0.43}], "in_r²SCAN": {"bader_charge_without_and_with_the_hole_e": [1.18, 0.33], "correction_for_the_hole's_images_already_included_eV": 2.4}}, {"line": "Ge 3d5/2", "atom": "Ge5", "which_is": "surface Ge bonded to H and 2 Ge, and to Ga of the species", "atoms_like_it_with_itself": 1, "bond_lengths_ang": {"H": [1.55], "Ge": [2.43, 2.44], "species Ga": [2.4]}, "height_over_the_clean_face's_outermost_heavy_atom_ang": 0.1, "binding_energy_eV": {"r²SCAN": 33.79, "HSE06": 33.84, "PBEsol": 33.82}, "shifts": [{"from": "the substrate's own line", "eV": {"r²SCAN": 0.15, "HSE06": 0.15, "PBEsol": 0.13}, "initial-state_part_in_r²SCAN_eV": -0.06, "final-state_part_in_r²SCAN_eV": 0.21}], "in_r²SCAN": {"bader_charge_without_and_with_the_hole_e": [0.21, -0.05], "correction_for_the_hole's_images_already_included_eV": 2.45}}], "agreement_of_the_functionals": {"shifts_whose_sign_they_agree_on": 2, "shifts_whose_sign_they_disagree_on": 0, "their_mean_span": "0.11 eV, or 15% of the shifts' mean size"}, "clean_face's_top_atoms'_binding_energies_in_r²SCAN_eV": ["Ge bonded to H, 2 Ge and Si, 0.0 Å deep: 33.85", "Si bonded to H and 3 Ge, 0.0 Å deep: 104.17", "Ge bonded to H, 2 Si and Ge, 0.0 Å deep: 33.84", "Ge bonded to H and 3 Si, 0.0 Å deep: 33.86", "Si bonded to H, Si and 2 Ge, 0.1 Å deep: 104.14", "Si bonded to H, 2 Si and Ge, 0.1 Å deep: 104.13", "Ge bonded to Si and 3 Ge, 1.2 Å deep: 33.63", "Si bonded to Si and 3 Ge, 1.3 Å deep: 103.95"], "structure": {"about": "In Å, with z along the outward normal. The atoms with lines are numbered, and the rest of the species and the slab's nearest atoms follow.", "cell_ang": [[11.067, 0.0, 0.0], [0.0, 11.067, 0.0], [0.0, 0.0, 23.0]], "atoms": ["Ga1 0.00 0.00 0.00", "Cl2 -1.61 1.97 -0.34", "Cl3 1.31 1.09 1.31", "Si4 -2.26 2.38 -2.32", "Ge5 0.80 -0.74 -2.14", "Cl -1.45 -1.25 1.00", "H -3.30 3.40 -2.00", "H 1.86 -1.79 -1.73", "Si -0.63 3.49 -3.59", "Ge -3.44 0.64 -3.46", "Ge -0.76 -2.04 -3.48", "Ge 2.06 0.80 -3.55", "H -2.27 -3.46 -0.92", "H 3.28 2.25 -0.87", "Si -2.07 4.93 -4.83"]}, "run_times": ["the ground state of a slab in VASP, in PBEsol and then r²SCAN, with its answer to a field (84 atoms): 808 s on 16 vCPUs (Intel Xeon).", "the ground state of a slab in VASP, in PBEsol and then r²SCAN and then HSE06 (84 atoms): 1,418 s on 16 vCPUs (AMD EPYC).", "a core hole of a slab in VASP, in PBEsol and then r²SCAN, 5 runs (84 atoms): 368 to 597 s each on 16 vCPUs (AMD EPYC, Intel Xeon).", "a core hole of a slab in VASP, in PBEsol and then r²SCAN and then HSE06, 5 runs (84 atoms): 799 to 1,114 s each on 16 vCPUs (AMD EPYC, Intel Xeon)."]}